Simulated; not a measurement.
{"formula": "C10H6Br6HgN2", "space_group": "C2/m", "property": "effective masses", "method": {"name": "r²SCAN+rVV10 without spin–orbit coupling or phonons, as the bare bands' conductivity masses, averaged over each edge's carriers at 300 K", "program": "The DFT code and BoltzTraP2 26.3.1"}, "notes": ["A carrier's mass is the harmonic mean over directions.", "The distance to the next band is the least at one k-point, among the states within 0.1 eV of the edge.", "Spin–orbit coupling on its heavy atoms can change the masses markedly.", "Values are capped at 50 mₑ. A heavier mass is only rough, and the interpolation's noise can make it far too light.", "Coordinates of k are in the reciprocal axes of the conventional cell.", "The remaining notes are on the crystal's structure and ground state.", "The gap in r²SCAN+rVV10 is typically 20 to 30% too narrow, by our tests."], "caution": "Some of these results are doubtful; see the notes after them.", "values": {"electron_mass_mₑ": 3.5, "electron_masses_by_direction_mₑ": {"at 19° from the normal to the ab plane": 2.5, "at 19° from a": 3.8, "along b": 4.9}, "electron_density_of_states_mass_mₑ": 3.6, "effective_density_of_conduction_states_at_300_K_per_cm3": 1.7e+20, "conduction_bottom_at": "near k = (0.54, 0, −0.43)", "distance_to_the_next_conduction_band_eV": 0.12, "hole_mass_mₑ": 1.5, "hole_masses_by_direction_mₑ": {"along c": 0.49, "along b": "over 50", "normal to the bc plane": "over 50"}, "hole_density_of_states_mass_mₑ": 3.5, "effective_density_of_valence_states_at_300_K_per_cm3": 1.6e+20, "valence_top_at": "zone-boundary point k = (0, 1, 0)", "distance_to_the_next_valence_band_eV": 0.04}, "structure": {"cell": {"a": 20.134, "b": 20.606, "c": 3.912, "beta": 100.02}, "sites": [["Hg", "2a", 0, 0, 0], ["Hg", "2b", 0, 0.5, 0], ["C", "4g", 0, 0.2463, 0], ["C", "4i", 0.2503, 0, 0.88], ["C", "8j", 0.0537, 0.3488, 0.1653], ["C", "8j", 0.0548, 0.2815, 0.1687], ["C", "8j", 0.1548, 0.0563, 0.0324], ["C", "8j", 0.218, 0.0574, 0.9361], ["N", "4g", 0, 0.3809, 0], ["N", "4i", 0.1244, 0, 0.0737], ["H", "4g", 0, 0.1938, 0], ["H", "4i", 0.2987, 0, 0.7945], ["H", "8j", 0.0955, 0.3776, 0.2967], ["H", "8j", 0.1278, 0.1004, 0.0712], ["Br", "4h", 0, 0.0959, 0.5], ["Br", "4i", 0.3994, 0, 0.4221], ["Br", "8j", 0.1316, 0.2376, 0.406], ["Br", "8j", 0.2399, 0.3626, 0.1288]], "relaxed_in": "r²SCAN+rVV10", "starting_structure": "a measured one from the Crystallography Open Database"}, "ground_state": {"method": "r²SCAN+rVV10", "program": "dft", "energy_above_hull_meV_per_atom": 281, "magnetic_order": "none"}, "notes_on_the_results": {"notes": ["Holes, whose edge lies at the zone-boundary point k = (0, 1, 0): 0.49 mₑ along c, 3100 along b and 3400 normal to the bc plane, with a harmonic mean of 1.46. Their density-of-states mass, with all bands and valleys, is 3.49 mₑ. At the edge's own wavevector, the next band lies 0.06 eV lower. Among the states within 0.1 eV of the edge, that vertical distance falls to about 0.04 eV.", "HSE06 puts the conduction bottom at zone-boundary point k = (0, 1, 0), so the electrons' masses may differ from these.", "The remaining notes are on the crystal's structure and ground state.", "Its volume ends 6% smaller than in the measured structure from which it began. The calculation leaves out thermal and zero-point expansion.", "The crystal's relaxation began in space group P-1 with 50 atoms in the primitive cell, and ended within 0.03 Å of the higher symmetry of space group C2/m."], "on_the_method": {"known_error": "We have no test on bands as narrow as its electrons', whose masses depend strongly on the functional, and whose real carriers often hop as small polarons, while in our tests the holes' masses of nine semiconductors were 13% off HSE06's."}}, "run_times": {"this_property": ["r²SCAN+rVV10 single point with band energies, 6 runs (50 atoms, 12 k-points): from 10 s (bands at 1 k-point) to 87 s (bands at 320 k-points) on 16 vCPUs (AMD EPYC), summing to 5.0 min.", "BoltzTraP2, band interpolation and Boltzmann transport (50 atoms, 8 bands, 538 irreducible k-points): 4 s on 4 vCPUs (AMD EPYC).", "Together these used 79 vCPU-minutes."]}}